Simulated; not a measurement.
{"material": "amorphous Ga₁₀Ge₅Sb₅Te₈₀", "family": "chalcogenide glasses", "design": {"Ge": 5, "As": 0, "Sb": 5, "Si": 0, "Ga": 10, "chalcogens": {"Te": 100}}, "nominal_atomic_percent": {"Ga": 10, "Ge": 5, "Sb": 5, "Te": 80.0}, "method": "A learned potential (a NEP fitted to r²SCAN-D3) cooled 16 melts of about 400 atoms from 1400 K at 0.5 K/ps in LAMMPS. The melts were cooled under 0.1 GPa, which was then released. The densities and neighbours are the potential's, at 300 K, over the 16 that stayed amorphous. The mean coordination counts an atom's neighbours, which lie within 1.18 times the sum of the covalent radii. The neighbours are counted in the same way. The rest are means over small cells, which the potential quenched faster. r²SCAN-D3 in the DFT code relaxed the atoms without spin, in a cell whose volume the potential had set, and HSE06 was run on the result. A gap lies between a cell's highest filled and lowest empty levels at Γ. The gap without tail states leaves about four orbitals per hundred atoms out of each band. The formation energy is from the elements' crystals, with no correction. The quench is many orders of magnitude faster than any real melt's, and the glass has no hydrogen or pores, so a deposited film may be denser or lighter. This composition may crystallise or unmix when it is really melted. In tests r²SCAN-D3 lowered the potential's resting cells by 20 to 75 meV/atom, so the potential's structures are approximate.", "check_against_measurements": {"summary": "This method's density was compared with 44 bulk chalcogenide glasses. It was 5% low on average and 12% low at worst, and a change between any two was off by 4.4% (root mean square). Between like glasses of one series it did no better than keeping the volume of an atom constant. The error follows the composition, for a reason that is unchecked. Ge–As–Se glasses with at most 25% Ge and at least 60% Se were 6 to 10% too light and GeS₂ 12%, while selenides with 33 to 40% Ge were within 2%, glasses with Ga within about 3%, and tellurides 0 to 5% too light. The number density is the same quantity over the known mean mass, so it has the same errors. No deposited film was compared, and nor was any gap, formation energy or coordination number.", "properties": {"density": {"bar": "met", "least_change_taken_as_resolved": "13%"}, "number density": {"bar": "met", "least_change_taken_as_resolved": "13%"}}}, "density_g_per_cm3": {"mean": 5.595, "standard_error": 0.007}, "atoms_per_nm3": {"mean": 28.367, "standard_error": 0.034}, "mean_coordination": {"mean": 2.671, "standard_error": 0.011}, "formation_energy_ev_per_atom": {"mean": -0.017, "standard_error": 0.002}, "r2scan_gap_ev": {"mean": 0.288, "standard_error": 0.051}, "r2scan_gap_without_tail_states_ev": {"mean": 0.908, "standard_error": 0.017}, "hse06_gap_ev": {"mean": 0.469, "standard_error": 0.081}, "hse06_gap_without_tail_states_ev": {"mean": 1.226, "standard_error": 0.02}, "each_glass_density_g_per_cm3": [5.573, 5.587, 5.616, 5.615, 5.6, 5.562, 5.595, 5.615, 5.527, 5.617, 5.573, 5.631, 5.594, 5.606, 5.58, 5.624], "neighbours": {"Ga": {"Ge": {"number": 0.002, "distance_angstrom": 2.48}, "Te": {"number": 3.998, "distance_angstrom": 2.647}}, "Ge": {"Ga": {"number": 0.003, "distance_angstrom": 2.48}, "Ge": {"number": 0.05, "distance_angstrom": 2.532}, "Sb": {"number": 0.009, "distance_angstrom": 2.702}, "Te": {"number": 3.872, "distance_angstrom": 2.656}}, "Sb": {"Ge": {"number": 0.009, "distance_angstrom": 2.702}, "Sb": {"number": 0.006, "distance_angstrom": 3.042}, "Te": {"number": 3.675, "distance_angstrom": 2.96}}, "Te": {"Ga": {"number": 0.5, "distance_angstrom": 2.647}, "Ge": {"number": 0.242, "distance_angstrom": 2.656}, "Sb": {"number": 0.23, "distance_angstrom": 2.96}, "Te": {"number": 1.39, "distance_angstrom": 2.907}}}, "small_cells": {"asked": 6, "relaxed": 6, "with_hse06": 6, "whose_relaxation_ended_early": 0, "with_crystalline_order": 0}, "run_times": ["a learned potential's quench at 0.5 K/ps in LAMMPS, 4 melts to a run, 4 runs (400 atoms): 4,066 to 5,079 s each on 4 vCPUs (Intel Xeon).", "a learned potential's quench of 6 small cells in LAMMPS (80 atoms): 206 s on 4 vCPUs (AMD EPYC).", "r²SCAN-D3 relaxation, 6 runs (80 atoms): 283 to 1,072 s each on 16 vCPUs (AMD EPYC, Intel Xeon).", "r²SCAN-D3 single point, 6 runs (80 atoms): 10 to 24 s each on 16 vCPUs (AMD EPYC, Intel Xeon).", "HSE06 single point, 6 runs (80 atoms): 31 to 56 s each on 16 vCPUs (AMD EPYC, Intel Xeon)."]}